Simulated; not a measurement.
{"material": "Sc₃RuC₄ on ZnO(10-10)", "family": "contacts to zinc oxide and gallium oxide", "design": {"semiconductor": "ZnO", "face": "(10-10)", "contact": "Sc3RuC4"}, "name": "Sc₃RuC₄ on ZnO(10-10)", "semiconductor": "ZnO", "semiconductor_face": "(10-10)", "contact": "Sc3RuC4", "contact_structure": "relaxed from COD 4302610", "contact_space_group": "Immm", "spin": "none, so any magnetic order is left out", "terminating_element": null, "segregated_element": null, "method": "Periodic cells of alternating semiconductor and contact, each with two interfaces and its own orientation of the contact, which takes the strain. The learned potential PET-MAD chose each cell's endings and arrangement. Our DFT code then relaxed all but the semiconductor's middle in r²SCAN (PAW, 480 eV). A barrier joins r²SCAN's Fermi level to the bulk's HSE06 band edges through the electrostatic potential in that middle, with spin–orbit coupling in the valence edge. It and the interface energy are means of the cell's two interfaces. The interface energy is against the bulk semiconductor and the strained contact, whose strain energy is the learned potential's, at the chemical potentials given, which are in the middle of any range that is left free, and against the pure element for any added atoms. That with no reservoir has each cell at the potentials that favour it least, of those that the two crystals allow. A relaxation has settled once its forces are under 0.12 eV/Å and the next step promises under 0.03 eV, or once they are under 0.35 eV/Å and two steps have gained under 0.03 eV.", "check_against_measurements": {"summary": "This method failed its comparison with measurements on such contacts. Against published electron barriers of 28 contacts on ZnO and β-Ga₂O₃, it was 0.57 eV off (root mean square), and 0.28 eV too low on average. The difference between two contacts was 0.75 eV off, which is worse than the 0.25 eV of predicting none, as it makes barriers vary with the metal far more than measured ones do. Compounds and interface energies are unchecked. That comparison came before the search was made to favour stoichiometric faces, and a rerun of most of its cases was still worse than predicting none. The calculated gaps of ZnO and β-Ga₂O₃ are only 2.50 and 4.19 eV, against a measured 3.35 (as quoted in Allen's thesis, University of Canterbury, 2008) and 4.88 (as quoted by Mock et al., Physical Review B 96, 245205, 2017), so hole barriers are probably too low. So these values are this method's, and aren't known to be a real contact's.", "properties": {}}, "notes": ["every interface is clean and at 0 K; the search lets the outer 3 to 4 Å of each crystal mix, which for a reactive metal can take up most or all of the contact, as that may be only 11 Å thick", "the search is short and can miss the lowest arrangement, and the barriers have no image lowering or band bending", "the k-mesh is shifted to leave out the zone's centre, so states at a band's very edge aren't sampled; a negative barrier means that the Fermi level lies in the band, and its size is rough", "VASP supplied the band edges' small steps from the k-mesh to the true extrema, and the spin–orbit shift", "in choosing the cells, any more or less O than a stoichiometric face has was priced at whichever end of the semiconductor's range of chemical potentials favours it least"], "caution": "Some of these results are doubtful; see the notes after them.", "electron_barrier_eV": -0.22, "hole_barrier_eV": 2.72, "hse06_band_gap_eV": 2.5, "interface_energy_J_per_m2": -0.77, "interface_energy_with_no_reservoir_J_per_m2": 0.6, "values_are": "means over the cells", "cells_without_a_result": 0, "barrier_standard_error_eV": 0.27, "barrier_standard_error_is": "from the 0.27 eV by which such a contact's cells usually scatter", "chemical_potentials_against_the_elements_eV": {"Zn": -1.64, "O": -1.64, "Sc": -0.59, "Ru": -1.76, "C": -0.44}, "cells": [{"contact_face": "(011)", "contact_strains_percent": [5.2, -1.5], "area_angstrom2": 67.7, "formula": "C48O67Ru9Sc40Zn66", "electron_barrier_eV": -0.22, "hole_barrier_eV": 2.72, "interface_energy_J_per_m2": -0.77, "rough_electron_barriers_at_the_semiconductors_upper_and_lower_faces_from_the_field_in_its_middle_eV": [-0.16, -0.28], "k_mesh": [4, 4, 1], "largest_force_eV_per_angstrom": 0.168, "relaxation_settled": true, "thickest_mixed_layer_angstrom": 1.3, "contact_atoms": 97, "contact_atoms_over_3.6_angstrom_from_the_semiconductors": 60, "structure_from_the_learned_potential": {"lattice_angstrom": [[6.478, 5.226, 0.0], [-6.478, 5.226, 0.0], [-0.867, 4.223, 40.586]], "species": ["C", "Sc", "C", "Sc", "Sc", "C", "C", "C", "C", "C", "C", "Sc", "Sc", "C", "Sc", "C", "C", "C", "Sc", "Sc", "O", "O", "O", "O", "Sc", "Zn", "Zn", "Sc", "Zn", "O", "Sc", "O", "O", "Zn", "Zn", "Zn", "O", "Zn", "Zn", "Zn", "O", "O", "O", "Zn", "O", "O", "O", "Zn", "O", "Zn", "Zn", "Zn", "Zn", "O", "Zn", "O", "Zn", "O", "Zn", "O", "Zn", "O", "Zn", "O", "Zn", "O", "Zn", "O", "Zn", "O", "Zn", "O", "Zn", "O", "Zn", "O", "Zn", "O", "Zn", "O", "Zn", "O", "Zn", "O", "Zn", "O", "Zn", "O", "Zn", "O", "Zn", "O", "Zn", "O", "Zn", "O", "Zn", "O", "Zn", "O", "Zn", "O", "Zn", "O", "Zn", "O", "Zn", "O", "Zn", "O", "Zn", "O", "Zn", "O", "Zn", "O", "Zn", "Zn", "Zn", "Zn", "O", "O", "O", "O", "O", "O", "Zn", "Zn", "Zn", "Zn", "O", "O", "Zn", "Zn", "O", "O", "O", "Zn", "Zn", "O", "O", "O", "Zn", "Zn", "Zn", "O", "O", "Zn", "Sc", "Sc", "O", "O", "O", "O", "Zn", "Zn", "Zn", "Zn", "Sc", "Sc", "Sc", "C", "C", "C", "Sc", "C", "C", "C", "Sc", "Sc", "C", "C", "C", "C", "C", "C", "Sc", "Sc", "Sc", "Ru", "Ru", "Ru", "Sc", "Sc", "Sc", "C", "C", "C", "C", "C", "C", "Sc", "Sc", "Sc", "C", "C", "C", "C", "C", "C", "Sc", "Sc", "Sc", "Ru", "Ru", "Ru", "Sc", "Sc", "Sc", "C", "C", "C", "C", "C", "C", "Sc", "Sc", "Sc", "C", "C", "C", "C", "C", "C", "Sc", "Sc", "Sc", "Ru", "Ru", "Ru"], "cartesian_positions_angstrom": [[2.696, 4.609, -14.648], [0.195, 8.019, -14.646], [2.597, 8.004, -14.603], [0.34, 4.502, -14.468], [0.383, 1.039, -14.336], [-3.756, 6.177, -14.25], [5.382, 4.55, -13.595], [-1.045, 2.709, -13.556], [-0.909, 6.249, -13.406], [2.036, 7.741, -13.403], [2.302, 4.315, -13.391], [-2.689, 4.356, -13.135], [-2.572, 7.914, -13.038], [-4.186, 6.036, -12.951], [3.504, 6.187, -12.842], [-0.175, 2.961, -12.606], [-0.452, 9.302, -12.55], [-1.354, 5.975, -12.118], [0.603, 7.255, -11.827], [1.586, 4.023, -11.444], [-2.967, 3.782, -11.106], [4.456, 6.312, -10.918], [2.009, 5.987, -11.081], [3.506, 3.35, -10.952], [-4.594, 5.088, -10.807], [-0.286, 2.007, -10.728], [-1.171, 4.486, -10.717], [5.214, 4.473, -10.529], [-1.851, 6.899, -10.335], [1.245, 8.394, -10.174], [3.043, 7.502, -9.871], [0.19, 0.331, -9.614], [-3.376, 6.011, -9.434], [2.425, 2.639, -9.147], [0.306, 3.696, -9.063], [-0.07, 7.467, -8.946], [-3.238, 3.083, -7.848], [-3.21, 5.151, -7.62], [-6.431, 5.252, -7.601], [-0.011, 5.408, -7.445], [3.244, 3.173, -7.417], [0.019, 8.509, -7.335], [-0.015, 3.336, -7.205], [3.203, 5.044, -7.072], [4.886, 5.849, -6.644], [-4.819, 5.784, -6.62], [-1.7, 5.813, -6.534], [-1.705, 2.616, -6.604], [1.639, 5.918, -6.462], [1.728, 7.905, -6.55], [-1.618, 7.784, -6.469], [1.584, 2.516, -6.436], [1.609, 5.223, -4.586], [1.628, 3.254, -4.646], [-1.63, 5.188, -4.64], [-1.645, 3.207, -4.725], [4.877, 5.256, -4.657], [-1.623, 8.503, -4.666], [-4.853, 5.231, -4.67], [1.637, 8.481, -4.699], [0.0, 2.62, -3.74], [0.0, 0.64, -3.74], [-3.239, 2.62, -3.74], [3.239, 5.866, -3.74], [3.239, 2.62, -3.74], [-3.239, 5.866, -3.74], [0.0, 7.846, -3.74], [0.0, 5.866, -3.74], [3.239, 5.233, -1.87], [3.239, 3.253, -1.87], [0.0, 5.233, -1.87], [0.0, 3.253, -1.87], [0.0, 0.008, -1.87], [0.0, 8.479, -1.87], [-3.239, 5.233, -1.87], [-3.239, 3.253, -1.87], [1.619, 2.62, -0.935], [-4.858, 5.866, -0.935], [-1.619, 2.62, -0.935], [4.858, 5.866, -0.935], [-1.619, 7.846, -0.935], [-1.619, 5.866, -0.935], [1.619, 7.846, -0.935], [1.619, 5.866, -0.935], [4.858, 5.233, 0.935], [-1.619, 8.479, 0.935], [1.619, 5.233, 0.935], [1.619, 3.253, 0.935], [-4.858, 5.233, 0.935], [1.619, 8.479, 0.935], [-1.619, 5.233, 0.935], [-1.619, 3.253, 0.935], [3.239, 2.62, 1.87], [-3.239, 5.866, 1.87], [0.0, 2.62, 1.87], [0.0, 0.64, 1.87], [0.0, 7.846, 1.87], [0.0, 5.866, 1.87], [-3.239, 2.62, 1.87], [3.239, 5.866, 1.87], [0.0, 0.008, 3.74], [0.0, 8.479, 3.74], [3.239, 5.233, 3.74], [3.239, 3.253, 3.74], [-3.239, 5.233, 3.74], [-3.239, 3.253, 3.74], [0.0, 5.233, 3.74], [0.0, 3.253, 3.74], [-1.62, 7.85, 4.67], [-1.625, 5.87, 4.686], [1.621, 2.616, 4.635], [-4.848, 5.864, 4.661], [1.618, 7.849, 4.662], [1.628, 5.873, 4.671], [-1.622, 2.61, 4.64], [4.848, 5.854, 4.686], [-4.766, 5.185, 6.473], [1.687, 5.222, 6.5], [4.788, 5.192, 6.519], [-1.656, 5.226, 6.527], [1.634, 3.244, 6.523], [-1.652, 3.242, 6.529], [1.624, 8.438, 6.592], [-1.645, 8.438, 6.605], [0.024, 0.64, 7.256], [0.027, 5.867, 7.361], [-0.008, 2.618, 7.365], [-0.009, 7.828, 7.484], [3.258, 7.787, 7.474], [-3.289, 7.774, 7.48], [-3.246, 5.79, 7.582], [3.237, 5.802, 7.597], [-6.337, 5.278, 9.009], [0.108, 5.058, 9.082], [-0.057, 3.095, 9.305], [3.06, 3.124, 9.389], [-3.167, 3.158, 9.394], [3.186, 5.109, 9.484], [-3.174, 5.149, 9.485], [-0.001, 8.48, 9.508], [-1.399, 5.824, 10.093], [5.035, 5.546, 10.163], [-1.782, 7.712, 10.161], [1.707, 7.714, 10.205], [-1.65, 2.282, 10.248], [1.483, 5.786, 10.357], [-4.932, 5.646, 10.415], [1.488, 2.547, 10.497], [-0.135, 9.6, 11.467], [-0.381, 5.245, 11.898], [-1.835, 8.648, 12.079], [1.595, 8.602, 12.168], [4.096, 7.086, 12.223], [-2.411, 5.284, 12.349], [-0.246, 2.005, 12.434], [-4.419, 5.55, 12.56], [1.812, 3.576, 12.742], [1.898, 6.698, 12.772], [4.129, 5.218, 13.329], [-2.336, 7.121, 13.395], [-2.515, 3.54, 13.45], [-0.075, 0.188, 13.464], [-0.156, 6.633, 13.619], [-0.2, 3.695, 13.66], [1.05, 8.826, 14.502], [2.872, 3.49, 14.616], [2.802, 7.101, 14.713], [-3.639, 5.195, 14.727], [1.188, 5.198, 14.869], [1.179, 1.765, 14.823], [5.864, 5.33, 14.824], [-0.537, 7.011, 14.888], [-0.641, 3.499, 14.976], [2.352, 3.491, 15.978], [2.262, 7.048, 15.996], [-4.189, 5.254, 16.015], [-1.818, 8.782, 16.058], [-1.837, 1.768, 16.081], [-1.804, 5.268, 16.111], [0.333, 7.182, 16.857], [0.316, 3.42, 16.909], [-6.155, 5.218, 16.864], [-3.98, 7.008, 17.694], [-3.976, 3.538, 17.677], [2.462, 5.26, 17.69], [-1.649, 7.028, 17.757], [-1.648, 3.528, 17.772], [4.804, 5.266, 17.756], [1.288, 7.036, 18.834], [1.277, 3.512, 18.83], [-5.202, 5.259, 18.84], [-0.447, 1.757, 18.984], [-0.443, 8.765, 18.981], [-0.414, 5.285, 18.93], [-2.139, 3.53, 19.111], [4.31, 5.257, 19.094], [-2.135, 7.013, 19.097], [0.802, 3.535, 20.173], [-5.678, 5.261, 20.182], [0.81, 7.012, 20.171], [3.122, 3.524, 20.276], [-3.346, 5.272, 20.264], [3.142, 7.01, 20.27], [-1.173, 7.028, 21.059], [-1.178, 3.557, 21.056], [5.273, 5.22, 21.072], [0.954, 1.784, 21.829], [0.985, 8.734, 21.853], [0.986, 5.285, 21.853], [-3.172, 7.013, 21.924], [-3.154, 3.53, 21.928], [3.306, 5.264, 21.977], [-0.174, 7.005, 23.07], [-0.225, 3.537, 23.012], [6.2, 5.253, 23.001], [-1.968, 1.805, 23.176], [-1.92, 8.697, 23.177], [-1.893, 5.302, 23.131], [-3.646, 3.576, 23.259], [2.821, 5.253, 23.314], [-3.665, 6.995, 23.255], [-0.686, 3.612, 24.356], [5.716, 5.246, 24.346], [-0.654, 6.957, 24.421], [1.609, 3.496, 24.421], [-4.929, 5.271, 24.384], [1.67, 6.989, 24.501], [-2.727, 6.876, 25.232], [-2.704, 3.8, 25.217], [3.764, 5.106, 25.266]]}, "structure_relaxed_in_r2scan": {"lattice_angstrom": [[6.478, 5.226, 0.0], [-6.478, 5.226, 0.0], [-0.812, 4.281, 40.598]], "species": ["C", "Sc", "C", "Sc", "Sc", "C", "C", "C", "C", "C", "C", "Sc", "Sc", "C", "Sc", "C", "C", "C", "Sc", "Sc", "O", "O", "O", "O", "Sc", "Zn", "Zn", "Sc", "Zn", "O", "Sc", "O", "O", "Zn", "Zn", "Zn", "O", "Zn", "Zn", "Zn", "O", "O", "O", "Zn", "O", "O", "O", "Zn", "O", "Zn", "Zn", "Zn", "Zn", "O", "Zn", "O", "Zn", "O", "Zn", "O", "Zn", "O", "Zn", "O", "Zn", "O", "Zn", "O", "Zn", "O", "Zn", "O", "Zn", "O", "Zn", "O", "Zn", "O", "Zn", "O", "Zn", "O", "Zn", "O", "Zn", "O", "Zn", "O", "Zn", "O", "Zn", "O", "Zn", "O", "Zn", "O", "Zn", "O", "Zn", "O", "Zn", "O", "Zn", "O", "Zn", "O", "Zn", "O", "Zn", "O", "Zn", "O", "Zn", "O", "Zn", "O", "Zn", "Zn", "Zn", "Zn", "O", "O", "O", "O", "O", "O", "Zn", "Zn", "Zn", "Zn", "O", "O", "Zn", "Zn", "O", "O", "O", "Zn", "Zn", "O", "O", "O", "Zn", "Zn", "Zn", "O", "O", "Zn", "Sc", "Sc", "O", "O", "O", "O", "Zn", "Zn", "Zn", "Zn", "Sc", "Sc", "Sc", "C", "C", "C", "Sc", "C", "C", "C", "Sc", "Sc", "C", "C", "C", "C", "C", "C", "Sc", "Sc", "Sc", "Ru", "Ru", "Ru", "Sc", "Sc", "Sc", "C", "C", "C", "C", "C", "C", "Sc", "Sc", "Sc", "C", "C", "C", "C", "C", "C", "Sc", "Sc", "Sc", "Ru", "Ru", "Ru", "Sc", "Sc", "Sc", "C", "C", "C", "C", "C", "C", "Sc", "Sc", "Sc", "C", "C", "C", "C", "C", "C", "Sc", "Sc", "Sc", "Ru", "Ru", "Ru"], "cartesian_positions_angstrom": [[2.671, 4.498, -14.67], [0.23, 8.107, -14.711], [2.571, 8.044, -14.641], [0.316, 4.451, -14.524], [0.375, 1.016, -14.354], [-3.823, 6.221, -14.346], [5.34, 4.536, -13.581], [-1.045, 2.712, -13.537], [-1.13, 6.174, -13.461], [1.986, 7.762, -13.429], [2.243, 4.428, -13.384], [-2.762, 4.378, -13.215], [-2.693, 7.975, -13.106], [-4.24, 6.053, -13.006], [3.459, 6.248, -12.829], [-0.18, 2.936, -12.58], [-0.454, 9.328, -12.543], [-1.172, 5.952, -12.142], [0.649, 7.361, -11.79], [1.572, 4.129, -11.427], [-2.989, 3.83, -11.162], [4.458, 6.358, -10.908], [2.028, 6.067, -11.098], [3.471, 3.329, -10.992], [-4.605, 5.134, -10.854], [-0.239, 2.024, -10.677], [-1.189, 4.401, -10.781], [5.142, 4.512, -10.54], [-1.833, 6.895, -10.336], [1.284, 8.443, -10.138], [3.066, 7.561, -9.866], [0.167, 0.332, -9.61], [-3.389, 6.037, -9.462], [2.422, 2.668, -9.175], [0.283, 3.742, -9.031], [-0.061, 7.503, -8.946], [-3.225, 3.142, -7.835], [-3.19, 5.196, -7.653], [-6.426, 5.276, -7.623], [0.04, 5.45, -7.398], [3.228, 3.202, -7.425], [0.026, 8.545, -7.319], [-0.025, 3.392, -7.156], [3.165, 5.112, -7.259], [4.866, 5.86, -6.662], [-4.812, 5.814, -6.626], [-1.688, 5.848, -6.54], [-1.706, 2.628, -6.606], [1.681, 5.97, -6.408], [1.733, 7.942, -6.551], [-1.625, 7.829, -6.495], [1.591, 2.556, -6.455], [1.614, 5.218, -4.598], [1.626, 3.247, -4.63], [-1.628, 5.199, -4.667], [-1.646, 3.218, -4.705], [4.87, 5.263, -4.701], [-1.622, 8.508, -4.655], [-4.854, 5.248, -4.697], [1.638, 8.504, -4.677], [0.0, 2.62, -3.74], [0.0, 0.64, -3.74], [-3.239, 2.62, -3.74], [3.239, 5.866, -3.74], [3.239, 2.62, -3.74], [-3.239, 5.866, -3.74], [0.0, 7.846, -3.74], [0.0, 5.866, -3.74], [3.239, 5.233, -1.87], [3.239, 3.253, -1.87], [0.0, 5.233, -1.87], [0.0, 3.253, -1.87], [0.0, 0.008, -1.87], [0.0, 8.479, -1.87], [-3.239, 5.233, -1.87], [-3.239, 3.253, -1.87], [1.619, 2.62, -0.935], [-4.858, 5.866, -0.935], [-1.619, 2.62, -0.935], [4.858, 5.866, -0.935], [-1.619, 7.846, -0.935], [-1.619, 5.866, -0.935], [1.619, 7.846, -0.935], [1.619, 5.866, -0.935], [4.858, 5.233, 0.935], [-1.619, 8.479, 0.935], [1.619, 5.233, 0.935], [1.619, 3.253, 0.935], [-4.858, 5.233, 0.935], [1.619, 8.479, 0.935], [-1.619, 5.233, 0.935], [-1.619, 3.253, 0.935], [3.239, 2.62, 1.87], [-3.239, 5.866, 1.87], [0.0, 2.62, 1.87], [0.0, 0.64, 1.87], [0.0, 7.846, 1.87], [0.0, 5.866, 1.87], [-3.239, 2.62, 1.87], [3.239, 5.866, 1.87], [0.0, 0.008, 3.74], [0.0, 8.479, 3.74], [3.239, 5.233, 3.74], [3.239, 3.253, 3.74], [-3.239, 5.233, 3.74], [-3.239, 3.253, 3.74], [0.0, 5.233, 3.74], [0.0, 3.253, 3.74], [-1.62, 7.854, 4.691], [-1.626, 5.874, 4.679], [1.621, 2.619, 4.652], [-4.847, 5.867, 4.652], [1.617, 7.852, 4.678], [1.628, 5.877, 4.659], [-1.623, 2.612, 4.654], [4.848, 5.855, 4.678], [-4.764, 5.198, 6.482], [1.687, 5.242, 6.508], [4.787, 5.207, 6.534], [-1.658, 5.246, 6.543], [1.632, 3.263, 6.52], [-1.657, 3.262, 6.518], [1.616, 8.453, 6.586], [-1.645, 8.451, 6.607], [0.026, 0.666, 7.243], [0.028, 5.887, 7.353], [-0.013, 2.644, 7.386], [-0.011, 7.846, 7.525], [3.254, 7.818, 7.496], [-3.294, 7.797, 7.507], [-3.25, 5.816, 7.58], [3.236, 5.831, 7.589], [-6.329, 5.309, 9.008], [0.118, 5.114, 9.106], [-0.082, 3.148, 9.296], [3.062, 3.161, 9.395], [-3.17, 3.214, 9.384], [3.194, 5.146, 9.514], [-3.174, 5.205, 9.529], [0.007, 8.523, 9.492], [-1.393, 5.896, 10.083], [5.043, 5.591, 10.134], [-1.776, 7.786, 10.21], [1.715, 7.778, 10.24], [-1.662, 2.322, 10.263], [1.498, 5.85, 10.348], [-4.941, 5.713, 10.395], [1.472, 2.602, 10.485], [-0.118, 9.668, 11.503], [-0.42, 5.303, 11.914], [-1.812, 8.696, 12.08], [1.6, 8.649, 12.15], [4.131, 7.154, 12.202], [-2.437, 5.347, 12.327], [-0.209, 2.078, 12.434], [-4.432, 5.645, 12.636], [1.788, 3.625, 12.792], [1.879, 6.769, 12.809], [4.14, 5.319, 13.377], [-2.304, 7.172, 13.429], [-2.517, 3.598, 13.454], [-0.08, 0.219, 13.486], [-0.164, 6.7, 13.635], [-0.212, 3.732, 13.676], [1.078, 8.892, 14.549], [2.875, 3.546, 14.65], [2.833, 7.102, 14.714], [-3.62, 5.25, 14.754], [1.131, 5.282, 14.896], [1.112, 1.815, 14.87], [5.871, 5.355, 14.862], [-0.537, 7.08, 14.917], [-0.641, 3.559, 15.003], [2.346, 3.555, 15.968], [2.304, 7.082, 16.022], [-4.175, 5.302, 16.039], [-1.781, 8.826, 16.098], [-1.824, 1.826, 16.105], [-1.812, 5.332, 16.131], [0.355, 7.267, 16.862], [0.358, 3.522, 16.916], [-6.128, 5.189, 16.883], [-3.964, 7.058, 17.705], [-3.954, 3.584, 17.679], [2.506, 5.335, 17.699], [-1.627, 7.093, 17.772], [-1.608, 3.589, 17.775], [4.841, 5.297, 17.766], [1.312, 7.095, 18.835], [1.333, 3.576, 18.842], [-5.172, 5.301, 18.839], [-0.388, 1.82, 18.964], [-0.422, 8.809, 19.06], [-0.37, 5.344, 18.933], [-2.087, 3.588, 19.116], [4.353, 5.344, 19.104], [-2.108, 7.053, 19.112], [0.845, 3.594, 20.18], [-5.649, 5.337, 20.186], [0.837, 7.045, 20.185], [3.175, 3.583, 20.289], [-3.322, 5.309, 20.256], [3.163, 7.082, 20.265], [-1.137, 6.969, 21.072], [-1.126, 3.591, 21.044], [5.324, 5.406, 21.064], [1.03, 1.85, 21.851], [1.013, 8.796, 21.87], [1.062, 5.322, 21.85], [-3.112, 7.061, 21.933], [-3.133, 3.583, 21.924], [3.374, 5.32, 21.964], [-0.173, 7.045, 23.055], [-0.175, 3.594, 23.023], [6.251, 5.327, 22.982], [-1.932, 1.88, 23.159], [-1.882, 8.77, 23.143], [-1.878, 5.323, 23.105], [-3.612, 3.628, 23.267], [2.903, 5.335, 23.333], [-3.591, 7.035, 23.278], [-0.661, 3.674, 24.358], [5.776, 5.315, 24.341], [-0.665, 7.003, 24.397], [1.69, 3.586, 24.423], [-4.898, 5.335, 24.404], [1.674, 6.992, 24.472], [-2.668, 6.858, 25.253], [-2.69, 3.829, 25.237], [3.892, 5.277, 25.282]]}}], "notes_on_the_results": {"notes": ["in cell 1 one or more of the contact's atoms have at least four O neighbours, as in their oxide, which the mixed layer's thickness can miss; the barrier is that of this reacted interface", "at electron barriers under 0.37 eV the Fermi level is inside r²SCAN's own conduction band, whose electrons may hold the barrier up", "a negative interface energy may mean that the two crystals gain by reacting, or may come from where a free chemical potential was put in its range. The barrier is that of the arrangements found, and another search could give a different one", "the search could add or remove atoms at the chemical potentials given, as if from a reservoir, and the interface energy includes what that gained; had the two crystals been their only source, with pure elements left over, the same cells would give 0.60 J/m², or less if those elements reacted in turn"]}, "run_times": ["structure search with the learned potential PET-MAD (230 atoms): 1,021 s on 16 vCPUs (AMD EPYC).", "r²SCAN relaxation in our DFT code (230 atoms): 1,071 s on 16 vCPUs (AMD EPYC).", "r²SCAN single point in our DFT code (230 atoms): 345 s on 60 vCPUs (AMD EPYC)."]}